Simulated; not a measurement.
{"formula": "GeOSe", "space_group": "Cc", "property": "electric field gradients and quadrupole couplings", "method": {"name": "r²SCAN", "program": "dft", "known_error": "In our tests on 74 crystals, 83 quadrupole couplings of various elements lay typically 10% from the measured ones, and within 25% four times in five, though small ones can be far off."}, "notes": ["The gradients are for atoms at rest. Vzz is the tensor's principal value of largest size. A coupling is the size of eQVzz/h, for the isotope's tabulated quadrupole moment Q (Stone, IAEA, INDC(NDS)-0833, 2021).", "The remaining notes are on the crystal's structure and ground state.", "The gap in r²SCAN is typically 20 to 30% too narrow, by our tests."], "structure": {"cell": {"a": 7.622, "b": 8.489, "c": 5.166, "beta": 126.58}, "sites": [["Ge", "4a", 0, 0.1114, 0], ["O", "4a", 0.0759, 0.0572, 0.7496], ["Se", "4a", 0.1181, 0.3605, 0.2353]], "relaxed_in": "r²SCAN", "starting_structure": "a calculated one from the Alexandria database"}, "values": {"sites": {"Ge": {"Vzz_1e21_V_per_m2": -4.03, "asymmetry": 0.77, "isotope": "73Ge", "quadrupole_coupling_size_MHz": 19.1, "highest_NQR_line_MHz": 3.02}, "O": {"Vzz_1e21_V_per_m2": 12.1, "asymmetry": 0.53, "Vzz_axis": "at 27° to its shortest bond (to Ge)", "isotope": "17O", "quadrupole_coupling_size_MHz": 7.51, "highest_NQR_line_MHz": 2.15}, "Se": {"Vzz_1e21_V_per_m2": -42.3, "asymmetry": 0.56}}}, "ground_state": {"method": "r²SCAN", "program": "dft", "energy_above_hull_meV_per_atom": 122, "magnetic_order": "none"}, "notes_on_the_results": {"notes": ["By Löwdin's projections, O's p orbital along the axis of Vzz holds 1.46 electrons, and the two across it 1.78 each on average. These counts move charge from anions to cations, so they compare only between sites with like neighbours, and to about 0.03 electron. In our tests such counts followed large changes of a gradient, but not always those of about 10%.", "The remaining notes are on the crystal's structure and ground state.", "Another structure of this formula, one from Alexandria in space group P2_1/c, whose strongest bonds, judged by their lengths, form layers, lies 48 meV per atom below the crystal."]}, "run_times": {"this_property": ["r²SCAN single point with electric field gradients (6 atoms, 294 k-points): 22 s on 4 vCPUs (Intel Xeon).", "r²SCAN single point (6 atoms, 294 k-points): 34 s on 4 vCPUs (Intel Xeon).", "Together these used 3.7 vCPU-minutes."]}}